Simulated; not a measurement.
{"formula": "ThRu4P12", "space_group": "Im-3", "property": "Seebeck coefficient against doping and temperature", "of": {"carriers": "electrons"}, "method": {"name": "Boltzmann equation at a constant relaxation time, on HSE06's bands with spin–orbit coupling, as our own script fitted them to its levels and r²SCAN's", "program": "The DFT code and BoltzTraP2 26.3.1", "known_error": "In our tests on 16 doped crystals with gaps under 1 eV in r²SCAN, it missed 66 measured coefficients by 20 μV/K in the median, and nine in ten by under 70."}, "notes": ["BoltzTraP2 interpolated the bands from 343 k-points that symmetry leaves distinct, and misses further points near the edges by about 1 meV.", "The undoped values hang on the gap, and the coefficient above all on the assumption that electrons and holes have the same relaxation time. At 300 K they hold only for a perfect crystal, since a real one's defects can outnumber so few carriers.", "Each mass is that of one parabolic band with as many electrons and the same conductivity or Seebeck coefficient. Those are of the electrons alone, and count the undoped crystal's own among them.", "While one sign of carrier conducts, the coefficient depends on how the relaxation time changes with energy, and not on its length. The second set of values has scattering in proportion to the density of states, which in doped crystals missed measurements by more, nearly always falling short, and sometimes had the wrong sign.", "Doping only moves the Fermi level in the static crystal's bands, which is crude at 10²¹ per cm³. Phonon drag and polarons are left out, and whether the crystal can be so doped or so heated isn't calculated."], "caution": "Some of these results are doubtful; see the notes after them.", "structure": {"cell": {"a": 8.074}, "sites": [["Th", "2a", 0, 0, 0], ["Ru", "8c", 0.25, 0.25, 0.25], ["P", "24g", 0, 0.144, 0.3557]], "relaxed_in": "r²SCAN", "starting_structure": "a calculated one from the Materials Project"}, "values": {"net_doping_per_cm3": [1e+18, 1e+19, 1e+20, 1e+21], "seebeck_coefficient_microvolt_per_K": {"300 K": [-686, -491, -299, -131], "600 K": [75, -398, -370, -177], "900 K": [85, 4, -344, -206]}, "seebeck_coefficient_with_scattering_by_density_of_states_microvolt_per_K": {"300 K": [-453, -396, -211, -102], "600 K": [295, 350, -207, -176], "900 K": [190, 212, 224, -179]}, "conductivity_over_relaxation_time_1e18_per_ohm_m_s": {"300 K": [0.031, 0.31, 3.0, 27], "600 K": [0.26, 0.32, 2.5, 23], "900 K": [1.5, 1.3, 2.5, 22]}, "undoped_seebeck_coefficient_microvolt_per_K": {"300 K": 288, "600 K": 137, "900 K": 92}, "undoped_seebeck_coefficient_with_scattering_by_density_of_states_microvolt_per_K": {"300 K": 585, "600 K": 279, "900 K": 187}, "undoped_conductivity_over_relaxation_time_1e18_per_ohm_m_s": {"300 K": 0.0029, "600 K": 0.29, "900 K": 1.5}, "undoped_carriers_of_each_sign_per_cm3": {"300 K": 2e+16, "600 K": 2.2e+18, "900 K": 1.2e+19}, "fermi_level_above_the_conduction_band_bottom_eV": {"300 K": [-0.14, -0.08, -0.01, 0.07], "600 K": [-0.29, -0.22, -0.1, 0.04], "900 K": [-0.36, -0.33, -0.2, 0.0]}, "conductivity_mass_in_electron_masses": {"300 K": [0.91, 0.91, 0.94, 1.1], "600 K": [1.1, 1.1, 1.1, 1.2], "900 K": [1.2, 1.2, 1.3, 1.3]}, "seebeck_mass_in_electron_masses": {"300 K": [4.5, 4.6, 4.7, 5.1], "600 K": [4.2, 4.2, 4.2, 3.9], "900 K": [3.6, 3.6, 3.6, 3.4]}, "highest_power_factor_over_relaxation_time_1e10_W_per_m_K2_s": {"300 K": 47, "600 K": 73, "900 K": 91}, "doping_at_that_power_factor_per_cm3": {"300 K": 7e+20, "600 K": 1e+21, "900 K": 1e+21}, "seebeck_coefficient_at_that_power_factor_microvolt_per_K": {"300 K": -153, "600 K": -180, "900 K": -206}, "gap_of_these_bands_eV": 0.37}, "ground_state": {"method": "r²SCAN", "program": "dft", "energy_above_hull_meV_per_atom": 0, "magnetic_order": "none"}, "notes_on_the_results": {"notes": ["The bands are r²SCAN's, corrected by a fit to HSE06's own levels at 34 k-points. Near the edges the fit misses a point that is left out of it by about 6 meV, on average.", "The bands have a gap of 0.37 eV, against a gap of 0.20 eV in r²SCAN with spin–orbit coupling. HSE06 places f bands only roughly, so these results would be unreliable if the narrow f bands of Th lay near a band edge, which this calculation doesn't tell.", "Within 0.3 eV of their bottom, the conduction bands have minima at N (6 valleys), at P (2 valleys, 0.12 eV higher) and at N (6 valleys, 0.24 eV higher). Valleys with a barrier of under 15 meV between them count as one.", "The undoped crystal's own electrons and holes change the coefficient by 10 μV/K or more up to 10¹⁹ per cm³ at 600 K and up to 10²⁰ at 900 K, and the second set's often at heavier doping and lower temperature too. Those values, of which some even have their sign reversed, hang on the gap, and on giving electrons and holes the same relaxation time.", "The highest power factor is sought among the dopings of 10¹⁷ to 10²¹ per cm³ that give the coefficient the carriers' own sign, and leave the Fermi level within 0.5 eV of the gap. At 900 K it is still rising at one of those limits.", "The remaining notes are on the crystal's structure and ground state.", "In r²SCAN, a gap as narrow as this crystal's is often half the real one, or less."]}, "run_times": {"this_property": ["r²SCAN+SOC single point with band energies, 6 runs (17 atoms, 5×5×5 k-mesh): from 10 s (bands at 4 k-points) to 46 s (bands at 90 k-points) on 16 vCPUs (AMD EPYC), summing to 3.0 min.", "Gaussian-process model of a hybrid's correction to the bands, 3 runs: 1 to 2 s each on 4 vCPUs (AMD EPYC), summing to 5 s.", "HSE06+SOC single point with band energies, 3 runs (17 atoms, 3×3×3 k-mesh, light settings): from 67 s to 81 s (both of those: bands at 9 k-points) on 32 vCPUs (AMD EPYC), summing to 3.6 min.", "BoltzTraP2, band interpolation and Boltzmann transport (17 atoms, 9 bands, 343 irreducible k-points): 5 s on 4 vCPUs (AMD EPYC).", "BoltzTraP2, band interpolation and search for valleys (17 atoms, 9 bands, 343 irreducible k-points): 3 s on 4 vCPUs (AMD EPYC).", "Together these used 2.7 vCPU-hours."]}}